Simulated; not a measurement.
{"material": "amorphous Ge₃₅Ga₇Se₅₈", "family": "infrared chalcogenide glasses", "design": {"base": "Se", "second": "Ga", "second_percent": 7, "third": "Ge", "third_percent": 35, "fourth": null, "fourth_percent": 0}, "nominal_atomic_percent": {"Ga": 7.0, "Ge": 35.0, "Se": 58.0}, "method": "One cell of this glass, which learned potentials quenched from the melt and DFT then relaxed. One cell's values scatter about the glass's. The melts were cooled under a load, which was chosen to bring six trial glasses near their measured densities. So fast a quench leaves more disorder than a real glass has, and the composition may really crystallise or unmix. VASP then calculated the cells in r²SCAN+rVV10 at one k-point, without spin. A cell counts as relaxed if no force is over 0.15 eV/Å. A learned potential proposes how the ions follow a strain or a field, and directions in which it slides are pinned. That can leave one cell's modulus a fifth too high. The moduli are Voigt's averages, an upper bound. Neighbours are counted within 0.4 Å of the sum of their covalent radii but not across four-membered rings, and their means are over the atoms. The mean bond length averages each kind of bond's median. The formation energy is from the elements' crystals and molecules, whose runs had their own cutoff and k-meshes, with no correction. The electrons' responses are plain r²SCAN's. The spectrum is of independent electrons on a finer mesh, with the empty bands raised by HSE06's shift. Tauc's line is fitted where α is 100,000 to 400,000 per cm. The index is at 1550 nm, from that spectrum alone. The index leaves out the defects' absorption, below the Tauc gap or under 0.25 eV in r²SCAN. A nearly gapless cell's index can be a fifth from the others'.", "check_against_measurements": {"summary": "Against measurements on chalcogenide films and glasses, this method's mean error, and its root-mean-square error in a change, were: density 3% low and 4% (32 cases, and 1 with no value); Young's modulus 14% low and 20% (32 cases); index 7% high and 11% (18 cases); dielectric constant κ 4% high and 24% (8 cases, and 2 with no value); Tauc gap 22% low and 29% (27 cases). Over amorphous materials of all sorts, they were 1% high and 2% for 50 bond lengths, and 1% high and 13% for 53 coordination numbers. Between like materials the Tauc gap did no better than predicting no change. There were too few cases to judge dielectric constant κ. No formation energy or thermal conductivity was compared.", "properties": {"density": {"bar": "met", "least_change_taken_as_resolved": "10%"}, "Young's modulus": {"bar": "missed, with an error in a change of 20%, against a bar of 13% and 44% for predicting no change", "least_change_taken_as_resolved": "22%"}, "refractive index": {"bar": "missed, with an error in a change of 11%, against a bar of 3.5% and 22% for predicting no change", "least_change_taken_as_resolved": "13%"}, "mean bond length": {"bar": "missed, with an error in a change of 2.7% among films, against a bar of 2% and 22% for predicting no change", "least_change_taken_as_resolved": "4%"}, "mean coordination number": {"bar": "missed, with an error in a change of 13% (15% among films), against a bar of 10% and 69% for predicting no change", "least_change_taken_as_resolved": "17%"}}, "failed": {"Tauc gap, between like materials": "an error in a change of 29%, against a bar of 9% and 24% for predicting no change"}}, "atoms_in_the_cell": {"Ga": 6, "Ge": 34, "Se": 56}, "density_g_per_cm3": 4.43, "youngs_modulus_gpa": 21.521, "mean_coordination": 2.875, "mean_bond_length_angstrom": 2.418, "formation_energy_ev_per_atom": -0.229, "static_dielectric_constant": 13.917, "refractive_index": 2.822, "tauc_gap_ev": 1.221, "bulk_modulus_gpa": 15.803, "shear_modulus_gpa": 8.453, "electronic_dielectric_constant": 7.573, "hse06_gap_between_levels_at_gamma_ev": 1.314, "failures": [], "structure_from_the_learned_potential": {"cubic_cell_side_angstrom": 13.879, "positions_angstrom": {"Ga": [[6.383, 11.049, 12.048], [8.025, 4.841, 13.346], [4.322, 4.676, 13.089], [3.649, 1.944, 11.328], [9.003, 2.067, 2.33], [2.929, 10.271, 12.882]], "Ge": [[2.71, 8.429, 2.379], [3.687, 2.074, 3.767], [10.156, 0.781, 10.305], [0.485, 1.233, 2.064], [8.926, 11.269, 9.791], [1.996, 7.222, 0.356], [0.586, 13.706, 12.727], [9.531, 4.044, 8.424], [2.885, 12.283, 10.301], [13.709, 11.747, 6.335], [6.982, 6.777, 7.892], [11.404, 0.416, 4.56], [12.231, 9.407, 11.336], [6.926, 10.537, 8.604], [12.342, 11.832, 10.047], [10.578, 5.544, 1.267], [6.537, 0.935, 13.201], [3.577, 12.453, 3.968], [3.644, 12.253, 7.791], [2.462, 0.492, 6.85], [13.351, 7.261, 7.949], [4.891, 4.465, 9.301], [12.051, 2.997, 13.44], [5.47, 9.964, 1.779], [12.316, 8.689, 1.067], [1.509, 5.18, 5.209], [12.286, 3.502, 7.192], [10.284, 7.68, 8.282], [7.785, 12.421, 1.323], [0.943, 8.453, 4.086], [1.23, 9.648, 6.293], [11.452, 13.48, 2.181], [6.723, 2.888, 10.063], [4.968, 4.734, 5.626]], "Se": [[0.56, 2.196, 13.587], [8.408, 5.785, 9.631], [5.406, 0.949, 10.076], [8.295, 12.473, 11.712], [0.194, 12.659, 8.504], [1.599, 2.928, 4.534], [9.835, 11.849, 2.653], [8.481, 4.46, 1.934], [3.012, 0.495, 2.117], [6.138, 6.125, 12.871], [10.456, 1.11, 0.609], [1.844, 0.654, 10.485], [9.357, 1.581, 4.668], [5.308, 3.755, 3.478], [9.859, 9.173, 10.428], [3.402, 6.531, 5.484], [3.338, 7.987, 12.438], [13.48, 9.901, 2.791], [2.552, 4.993, 0.761], [6.91, 1.038, 1.848], [12.915, 1.499, 6.138], [12.064, 8.499, 6.5], [3.547, 10.332, 6.297], [3.066, 4.298, 10.835], [4.314, 12.283, 12.439], [1.171, 13.208, 4.976], [4.428, 2.278, 13.564], [10.483, 4.836, 6.408], [11.513, 11.962, 5.432], [10.432, 12.716, 8.602], [10.124, 5.903, 12.858], [13.559, 12.831, 1.362], [4.586, 0.526, 5.363], [1.213, 10.901, 11.348], [13.581, 7.261, 13.519], [8.119, 2.716, 12.107], [12.107, 6.541, 9.744], [4.982, 7.887, 2.792], [11.338, 10.278, 13.521], [5.708, 9.55, 10.311], [3.039, 10.666, 1.452], [6.957, 9.619, 0.017], [4.255, 3.243, 7.334], [12.363, 4.119, 1.727], [11.475, 3.041, 9.499], [6.046, 12.451, 7.562], [7.172, 5.547, 5.865], [4.86, 6.772, 8.881], [7.53, 8.89, 6.977], [0.45, 4.936, 7.43], [6.337, 11.553, 3.244], [13.822, 6.301, 3.874], [1.447, 8.45, 8.338], [10.702, 7.561, 2.46], [8.048, 2.227, 8.181], [12.116, 13.64, 11.669]]}}, "structure_relaxed_by_dft": {"cubic_cell_side_angstrom": 13.993, "positions_angstrom": {"Ga": [[6.362, 11.105, 12.055], [8.068, 4.84, 13.465], [4.339, 4.661, 13.165], [3.638, 1.907, 11.395], [9.027, 2.121, 2.324], [2.92, 10.348, 12.962]], "Ge": [[2.738, 8.562, 2.398], [3.615, 2.075, 3.856], [9.974, 0.86, 10.416], [0.393, 1.355, 2.108], [8.978, 11.287, 9.783], [2.054, 7.281, 0.391], [0.448, 13.778, 12.846], [9.723, 4.02, 8.666], [2.884, 12.369, 10.411], [13.721, 11.904, 6.348], [7.143, 6.758, 7.977], [11.425, 0.483, 4.599], [12.304, 9.538, 11.351], [6.957, 10.582, 8.617], [12.34, 11.985, 10.129], [10.638, 5.608, 1.292], [6.506, 0.881, 13.322], [3.449, 12.491, 4.135], [3.686, 12.472, 7.885], [2.386, 0.594, 6.94], [13.732, 7.317, 7.966], [5.0, 4.438, 9.402], [12.099, 3.063, 13.627], [5.452, 10.16, 1.703], [12.451, 8.765, 1.01], [1.747, 5.374, 5.267], [12.704, 3.368, 7.722], [10.612, 7.492, 8.207], [7.832, 12.597, 1.261], [0.945, 8.588, 4.085], [1.179, 9.86, 6.279], [11.458, 13.656, 2.243], [6.788, 2.855, 10.187], [5.172, 4.711, 5.698]], "Se": [[0.466, 2.179, 13.69], [8.532, 5.825, 9.745], [5.421, 0.935, 10.135], [8.335, 12.422, 11.75], [0.118, 12.743, 8.553], [1.622, 3.043, 4.729], [9.828, 11.995, 2.632], [8.505, 4.532, 1.926], [2.877, 0.577, 2.178], [6.178, 6.093, 12.911], [10.475, 1.152, 0.606], [1.816, 0.608, 10.597], [9.346, 1.637, 4.648], [5.434, 3.58, 3.606], [9.995, 9.205, 10.305], [3.756, 6.6, 5.382], [3.403, 8.06, 12.594], [13.61, 10.022, 2.711], [2.569, 5.022, 0.725], [6.91, 1.081, 1.822], [12.832, 1.434, 6.235], [12.332, 8.421, 6.47], [3.527, 10.637, 6.277], [3.135, 4.281, 10.882], [4.309, 12.373, 12.525], [1.169, 13.368, 5.056], [4.4, 2.26, 13.651], [10.816, 4.712, 6.725], [11.597, 12.03, 5.277], [10.461, 12.785, 8.641], [10.168, 5.905, 12.98], [13.582, 13.04, 1.413], [4.517, 0.469, 5.424], [1.216, 10.954, 11.415], [13.76, 7.339, 13.623], [8.1, 2.653, 12.262], [12.419, 6.609, 9.766], [5.033, 8.129, 2.829], [11.372, 10.296, 13.585], [5.602, 9.679, 10.279], [3.009, 10.787, 1.401], [6.888, 9.695, 13.922], [4.452, 3.211, 7.417], [12.391, 4.158, 1.83], [11.285, 3.033, 10.14], [6.119, 12.55, 7.606], [7.416, 5.414, 6.018], [5.008, 6.729, 8.974], [7.519, 8.885, 6.999], [0.835, 5.214, 7.453], [6.362, 11.743, 3.134], [0.176, 6.354, 3.803], [1.534, 8.793, 8.37], [10.888, 7.637, 2.467], [8.19, 2.199, 8.362], [12.184, 13.826, 11.71]]}}, "run_times": ["melt and quench on a learned NEP in LAMMPS, and an anneal on PET-MAD-S 1.6, 6 runs (96 to 101 atoms): 868 to 971 s each on 4 vCPUs (Intel Xeon).", "r²SCAN+rVV10 relaxation in VASP, 6 runs (96 to 101 atoms): 441 to 1,536 s each on 16 vCPUs (AMD EPYC, Intel Xeon).", "r²SCAN response to a field in VASP, 4 runs (96 to 101 atoms): 1,133 to 2,380 s each on 16 vCPUs (AMD EPYC, Intel Xeon).", "r²SCAN+rVV10 force constants in VASP, 4 runs (96 to 101 atoms): 408 to 703 s each on 16 vCPUs (AMD EPYC, Intel Xeon).", "r²SCAN+rVV10 elastic constants in VASP, 6 runs (96 to 101 atoms): 659 to 1,231 s each on 16 vCPUs (AMD EPYC, Intel Xeon).", "HSE06 levels in VASP, 4 runs (96 to 101 atoms): 119 to 208 s each on 16 vCPUs (AMD EPYC, Intel Xeon).", "r²SCAN optical spectrum in VASP, 4 runs (96 to 101 atoms): 327 to 1,011 s each on 16 vCPUs (AMD EPYC, Intel Xeon)."]}